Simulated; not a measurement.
{"formula": "HfZr2Au4Sn4", "space_group": "I-42m", "property": "orbital make-up of the electronic states", "method": {"name": "r²SCAN, with Löwdin's projections of the states", "program": "our DFT code", "known_error": "In our tests on 61 crystals, our DFT code and VASP agreed within 0.05 eV on a centre and 1 point on a share nine times in ten, but another choice of orbitals often changes a share by 10 to 60% of itself, and typically moves a centre by 0.1 eV, or by 0.3 for an early metal's d and 0.7 for a metal's p."}, "notes": ["Our DFT code projects the states on free atoms' orbitals, made orthogonal by Löwdin's method, and our own script averages over energy, so counts and shares are approximate.", "A shell's centre is the mean energy of the middle 80% of its filled states, over all its element's atoms, and its marks are the means around their 10% and 90% points. Its count includes its share of the bonds, so a formally empty shell has one too.", "Energies are from the valence-band top, and states are counted down to −12 eV, or −17 for Hf 5d, Zr 4d, Sn 5s and Sn 5p. A shell may have gaps between its marks, so its centre is a mean and needn't be a level. Weight in a distant band can pull a mark far out, and the centre too.", "The shares of the highest filled and the lowest empty state are means over any states that are degenerate with them. Those within 0.3 eV can differ, since a flatter band nearby can outweigh that state.", "The rest of the states lies in shells that aren't named, such as most elements' outer s, or in no orbital, as between the atoms. Most metals' empty p shells aren't projected on, so their neighbours' counts and shares take in part of that weight.", "These states are calculated without spin–orbit coupling, which would split Au 5d, Hf 5d and Sn 5p.", "The remaining notes are on the crystal's structure and ground state.", "In an intermetallic compound, boride, carbide or silicide of a transition metal, the gap in r²SCAN can be too wide as well as too narrow."], "values": {"filled_shells": {"Hf 5d": {"electrons_per_atom": 3.0, "centre_eV": -2.64, "lower_mark_eV": -6.7, "upper_mark_eV": -0.5}, "Zr 4d": {"electrons_per_atom": 3.1, "centre_eV": -2.44, "lower_mark_eV": -6.5, "upper_mark_eV": -0.5}, "Au 5d": {"electrons_per_atom": 9.4, "centre_eV": -5.6, "lower_mark_eV": -6.4, "upper_mark_eV": -4.5}, "Sn 5s": {"electrons_per_atom": 1.5, "centre_eV": -7.54, "lower_mark_eV": -9.2, "upper_mark_eV": -3.3}, "Sn 5p": {"electrons_per_atom": 3.1, "centre_eV": -2.67, "lower_mark_eV": -6.1, "upper_mark_eV": -0.7}}, "shares_within_0.3_eV_of_the_valence_band_top_percent": {"Zr 4d": 49, "Sn 5p": 32, "Hf 5d": 6, "Au 5d": 3, "Sn 5s": 1, "the rest": 10}, "shares_within_0.3_eV_of_the_conduction_band_bottom_percent": {"Zr 4d": 49, "Sn 5p": 28, "Au 5d": 12, "Hf 5d": 6, "Sn 5s": 1, "the rest": 4}, "shares_of_the_highest_filled_state_percent": {"Zr 4d": 56, "Sn 5p": 31, "Au 5d": 2, "Hf 5d": 1, "the rest": 10}, "shares_of_the_lowest_empty_state_percent": {"Zr 4d": 49, "Sn 5p": 32, "Au 5d": 13, "Hf 5d": 2, "the rest": 3}}, "structure": {"cell": {"a": 6.431, "c": 12.877}, "sites": [["Hf", "2a", 0, 0, 0], ["Zr", "4d", 0, 0.5, 0.25], ["Au", "8i", 0.2375, 0.2375, 0.1267], ["Sn", "4c", 0, 0.5, 0], ["Sn", "4e", 0, 0, 0.2661]], "relaxed_in": "r²SCAN", "starting_structure": "a calculated one from the Open Quantum Materials Database"}, "ground_state": {"method": "r²SCAN", "program": "our DFT code", "energy_above_hull_meV_per_atom": 0, "magnetic_order": "none"}, "run_times": {"this_property": ["Our DFT code, r²SCAN single point with density of states (11 atoms, 5×5×5 k-mesh, 10×10×10 k-mesh for the density of states): 33 s on 16 vCPUs (AMD EPYC)."]}}